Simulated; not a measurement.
{"fragment": "NH2NH", "formula": "H3N2", "face": "Mo(110)", "about": "Part of a network of reactions for the thermal atomic layer deposition of Mo on itself. The slab was cut from the crystal at rev-vdW-DF2's lattice (a = 3.149 Å), and is 6.7 Å thick, with its lowest 50% of atoms held. In rev-vdW-DF2's tests of this slab with Cl, CO and an adatom, a finer k-mesh than the energies' moved an energy of adsorption by up to 0.03 eV (1.5%), a wider cell (where the site was the same) by 0.02 eV (0.8%), and more held layers by 0.02 eV (0.9%), where the percentages are of those energies' mean size. ", "method": "Plane-wave PAW DFT. rev-vdW-DF2 made the structures and vibrations, from starts that learned potentials proposed, and r²SCAN+rVV10, optB88-vdW and RPBE are single points on those structures. optB88-vdW is close kin to rev-vdW-DF2, so their agreement shows little, and RPBE has no dispersion, so it binds large fragments too weakly. A star marks what is adsorbed. Each fragment is alone in its cell on a clean face, where a film that grows is crowded and rough. Energies are electronic, with no zero-point energy unless they say so. The slab is Mo64, with its lowest 32 atoms held, in a cell of 1.12 nm² by 22.5 Å, with a dipole correction. Its k-mesh is 2×2 shifted for structures and 3×3 for energies, which are extrapolated from a Gaussian smearing of 0.2 eV. Each energy had a search for lower electronic states. rev-vdW-DF2's also tested for a magnet, and the other methods have spin only where it found one. Free molecules and solids were relaxed in rev-vdW-DF2 too, in cells and meshes of their own, and each method has one cutoff for them and the slab. Atoms count as bonded within 1.22 times the sum of their covalent radii plus 0.1 Å, and hollows of different stacking aren't told apart. Wavenumbers are with the slab held still, so by the reduced mass the stretch of a bond to one of its atoms is too low, by up to about half where that atom is much the lighter.", "search": "The learned potential PET-MAD relaxed 40 starts, which were made by docking it at random sites. It then tried 16 changes to the lowest. Another learned potential relaxed 96 more starts. DFT relaxed 3 of the proposed structures.", "known_errors": ["Against 9 binding energies of H, O and small molecules on Ru, Rh and Ir, derived from measurements, the mean absolute error was 0.33 eV (29% of the mean size) in rev-vdW-DF2, 0.49 (43%) in r²SCAN+rVV10, 0.33 (29%) in optB88-vdW and 0.29 (25%) in RPBE. In rev-vdW-DF2, all of them were too strong. RPBE's error is mostly that of NH₃ and two alkanes, which it binds too weakly or not at all. In rev-vdW-DF2, 7 differences between them of over 0.2 eV (0.61 on average) were 25% off, and 100% had the right sign. So rev-vdW-DF2 missed our pass mark (0.2 eV and 25%, with differences under 50% off and 85% right in sign). Trends between faces are barely tested. No measured case had a halogen, a precursor or a large ligand, or was on Mo or a compound.", "A random 75 early fragments were searched again, about three times as hard and from another seed. In rev-vdW-DF2 that found a state over 0.1 eV lower (3% of a mean formation energy) in 6 of them, by at most 0.8 eV. The larger ones among them had had about 50 to 65 starts on PET-MAD, where later ones have 112."], "formation_energy_eV": {"reaction": "2 NH3(g) → NH2NH* + 1.5 H2(g)", "rev-vdW-DF2": -0.38, "r²SCAN+rVV10": -0.35, "optB88-vdW": -0.4, "RPBE": 0.56, "range": "0.96 eV, 227% of their mean size (0.05 eV without RPBE)", "signs": "differ, but only by RPBE's"}, "in_rev-vdW-DF2": {"bonded": "N to 2 Mo; N to 1 Mo", "bonds_to_the_slab_Å": {"N1–Mo(s)": [2.16, 2.2], "N3–Mo(s)": [2.27]}, "own_bonds_Å": {"N1–H2": 1.03, "N1–N3": 1.46, "N3–H4": 1.03, "N3–H5": 1.03}, "bader_charge_e": -0.5, "bader_charges_e": {"N1": -0.85, "H2": 0.35, "N3": -0.74, "H4": 0.37, "H5": 0.37}, "work_function_eV": {"clean": 4.84, "with_it": 4.08}, "d_band_centre_of_the_bonded_atoms_when_clean_eV": -0.21, "largest_move_of_a_slab_atom_Å": 0.11, "wavenumbers_cm-1": "171 209 354 372 463 570 684 862 1053 1192 1299 1547 3248 3309 3339", "poses_and_their_eV_above_it_on_the_structures_mesh": [["N to 2 Mo; N to 1 Mo", 0.0], ["N to 2 Mo; N to 1 Mo", 0.4]], "structure_Å": "N1 0.00 0.00 1.71; H2 -0.02 0.63 2.52; N3 -0.16 -1.39 2.14; H4 -1.01 -1.48 2.72; H5 0.66 -1.71 2.68; Mo(s) -1.32 0.42 0.06; Mo(s) 1.46 0.28 0.08; Mo(s) -0.32 -2.29 0.07"}, "run_times": ["a search for a fragment's poses with the learned potential PET-MAD (69 atoms): 88 s on 16 vCPUs (AMD EPYC).", "relaxations with a learned potential, and not DFT (69 atoms): 15 s on one shared H100.", "rev-vdW-DF2 relaxation of a slab, 4 runs (64 to 69 atoms): 29 to 94 s each on 16 vCPUs (AMD EPYC).", "rev-vdW-DF2 single point on a slab, with a search for lower electronic states, 3 runs (64 to 69 atoms): 19 to 246 s each on 16 vCPUs (AMD EPYC).", "r²SCAN+rVV10 single point on a slab, with a search for lower electronic states, 2 runs (64 to 69 atoms): 123 to 159 s each on 16 vCPUs (AMD EPYC).", "optB88-vdW single point on a slab, with a search for lower electronic states, 2 runs (64 to 69 atoms): 37 to 70 s each on 16 vCPUs (AMD EPYC).", "RPBE single point on a slab, with a search for lower electronic states, 2 runs (64 to 69 atoms): 32 to 39 s each on 16 vCPUs (AMD EPYC).", "rev-vdW-DF2 force constants of an adsorbate by finite differences in the DFT code (69 atoms): 383 s on 16 vCPUs (AMD EPYC)."]}